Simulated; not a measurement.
{"material": "amorphous B₂Ba₂O₅ on GaN", "family": "amorphous insulators on GaN and silicon carbide", "design": {"channel": "GaN", "host": "Ba", "guest": "B", "share": 0.5, "nitrogen": 0}, "what": "one periodic stack of amorphous B₂Ba₂O₅ and GaN(0001), with two interfaces", "formula": "Ba26Ga120B26H18N120O74", "method": "Quenched from the melt with the learned potential PET-MAD, and partly relaxed in r²SCAN with the channel's inner planes held. The barriers use this stack's line-up, HSE06 edges for the channel, and dielectric-dependent PBE0 edges for the vibrating glass. The channel is two mirrored halves, whose backs are capped with hydrogen and face each other across a gap.", "check_against_measurements": {"summary": "Barriers for holes were compared with 18 photoemission values from three groups, mostly of simple oxides on GaN. A change of insulator within one group's values was 0.63 eV off, against 1.03 eV for predicting no change, but among the metal oxides alone it was hardly better than predicting no change. Barriers for electrons failed the same check (1.6 eV off, no better than no change), and oxynitrides, the interface's own dipole and the other properties are unchecked.", "properties": {"barrier for holes": {"bar": "missed, with an error in a change of 0.63 eV, where 0.5 was allowed and predicting no change gives 1.03", "least_change_taken_as_resolved": "0.65 eV"}}, "failed": {"barrier for electrons": "an error in a change of 1.63 eV, against a bar of 0.50 and 1.60 for predicting no change"}}, "known_limit": "Against 12 measured cases on GaN and SiC, ten of this method's conduction edges were within about 0.8 eV, as often high as low. MgO's was about 3 eV too low, and that of an oxide of Al and Ti 1.5 eV too high. So a change in the barrier for electrons between insulators was no better than predicting none.", "caveats": ["By our own rule, a cell is partly crystallised if its cations' strongest Bragg peak is over half a perfect crystal's. Glassy ones have 0.15 to 0.4 of it, and some lie between.", "The hybrid's gaps of these glasses can miss those of real films by about 2 eV either way. Silica's is 9.9 eV against a measured 8.9 (Afanas'ev and Stesmans, 2000), and MgO's barriers on GaN are 2.3 eV for holes and 0.1 for electrons, against a measured 1.2 and 2.8 (Supardan and colleagues, 2019)."], "quench_ps": 13.8, "partly_crystallised": false, "strongest_bragg_peak_of_the_cations": 0.163, "barriers_ev": {"electrons": 2.195, "holes": 0.604}, "r2scan_gap_at_one_k_point_ev": 1.472, "largest_force_left_ev_angstrom": 0.259, "structure_from_learned_potential": {"lattice_angstrom": [[9.567, 5.524, 0.0], [-9.567, 5.524, 0.0], [0.0, 0.0, 52.99]], "sites_fractional": [["Ga", 0.0019, 0.4976, 0.5295], ["Ga", 0.1755, 0.836, 0.5292], ["Ga", 0.0132, 0.0043, 0.5303], ["Ga", 0.1638, 0.3357, 0.5298], ["Ga", 0.3365, 0.6655, 0.5226], ["Ga", 0.3364, 0.1687, 0.528], ["Ga", 0.5035, 0.4961, 0.5334], ["Ga", 0.6738, 0.8298, 0.5289], ["Ga", 0.4995, 0.0001, 0.5278], ["Ga", 0.6736, 0.3313, 0.5282], ["Ga", 0.8337, 0.6695, 0.5298], ["Ga", 0.833, 0.1652, 0.5291], ["N", 0.169, 0.6663, 0.5169], ["N", 0.3351, 0.001, 0.516], ["N", 0.1711, 0.1739, 0.5171], ["N", 0.3364, 0.4981, 0.518], ["N", 0.506, 0.8332, 0.5175], ["N", 0.5061, 0.3336, 0.5178], ["N", 0.6644, 0.6604, 0.5172], ["N", 0.8415, 0.0005, 0.5185], ["N", 0.6665, 0.1614, 0.5162], ["N", 0.8387, 0.5047, 0.518], ["N", 0.0065, 0.8339, 0.5181], ["N", 0.9974, 0.3312, 0.5165], ["Ga", 0.165, 0.6665, 0.4797], ["Ga", 0.3332, 0.0003, 0.4798], ["Ga", 0.1667, 0.1674, 0.4805], ["Ga", 0.3342, 0.4972, 0.4803], ["Ga", 0.5027, 0.835, 0.4797], ["Ga", 0.501, 0.334, 0.4809], ["Ga", 0.6657, 0.6647, 0.4807], ["Ga", 0.8353, 0.0007, 0.481], ["Ga", 0.667, 0.1664, 0.4799], ["Ga", 0.8341, 0.5012, 0.4808], ["Ga", 0.0005, 0.8335, 0.4809], ["Ga", 0.9996, 0.3329, 0.4803], ["N", 0.0, 0.5, 0.4684], ["N", 0.1667, 0.8333, 0.4684], ["N", 0.0, 0.0, 0.4684], ["N", 0.1667, 0.3333, 0.4684], ["N", 0.3333, 0.6667, 0.4684], ["N", 0.3333, 0.1667, 0.4684], ["N", 0.5, 0.5, 0.4684], ["N", 0.6667, 0.8333, 0.4684], ["N", 0.5, 0.0, 0.4684], ["N", 0.6667, 0.3333, 0.4684], ["N", 0.8333, 0.6667, 0.4684], ["N", 0.8333, 0.1667, 0.4684], ["Ga", 0.0, 0.5, 0.4315], ["Ga", 0.1667, 0.8333, 0.4315], ["Ga", 0.0, 0.0, 0.4315], ["Ga", 0.1667, 0.3333, 0.4315], ["Ga", 0.3333, 0.6667, 0.4315], ["Ga", 0.3333, 0.1667, 0.4315], ["Ga", 0.5, 0.5, 0.4315], ["Ga", 0.6667, 0.8333, 0.4315], ["Ga", 0.5, 0.0, 0.4315], ["Ga", 0.6667, 0.3333, 0.4315], ["Ga", 0.8333, 0.6667, 0.4315], ["Ga", 0.8333, 0.1667, 0.4315], ["N", 0.1667, 0.6667, 0.4194], ["N", 0.3333, 1.0, 0.4194], ["N", 0.1667, 0.1667, 0.4194], ["N", 0.3333, 0.5, 0.4194], ["N", 0.5, 0.8333, 0.4194], ["N", 0.5, 0.3333, 0.4194], ["N", 0.6667, 0.6667, 0.4194], ["N", 0.8333, 1.0, 0.4194], ["N", 0.6667, 0.1667, 0.4194], ["N", 0.8333, 0.5, 0.4194], ["N", 0.0, 0.8333, 0.4194], ["N", 1.0, 0.3333, 0.4194], ["Ga", 0.1667, 0.6667, 0.3825], ["Ga", 0.3333, 1.0, 0.3825], ["Ga", 0.1667, 0.1667, 0.3825], ["Ga", 0.3333, 0.5, 0.3825], ["Ga", 0.5, 0.8333, 0.3825], ["Ga", 0.5, 0.3333, 0.3825], ["Ga", 0.6667, 0.6667, 0.3825], ["Ga", 0.8333, 1.0, 0.3825], ["Ga", 0.6667, 0.1667, 0.3825], ["Ga", 0.8333, 0.5, 0.3825], ["Ga", 0.0, 0.8333, 0.3825], ["Ga", 1.0, 0.3333, 0.3825], ["N", 0.0, 0.5, 0.3704], ["N", 0.1667, 0.8333, 0.3704], ["N", 0.0, 0.0, 0.3704], ["N", 0.1667, 0.3333, 0.3704], ["N", 0.3333, 0.6667, 0.3704], ["N", 0.3333, 0.1667, 0.3704], ["N", 0.5, 0.5, 0.3704], ["N", 0.6667, 0.8333, 0.3704], ["N", 0.5, 0.0, 0.3704], ["N", 0.6667, 0.3333, 0.3704], ["N", 0.8333, 0.6667, 0.3704], ["N", 0.8333, 0.1667, 0.3704], ["Ga", 0.0, 0.5, 0.3334], ["Ga", 0.1667, 0.8333, 0.3334], ["Ga", 0.0, 0.0, 0.3334], ["Ga", 0.1667, 0.3333, 0.3334], ["Ga", 0.3333, 0.6667, 0.3334], ["Ga", 0.3333, 0.1667, 0.3334], ["Ga", 0.5, 0.5, 0.3334], ["Ga", 0.6667, 0.8333, 0.3334], ["Ga", 0.5, 0.0, 0.3334], ["Ga", 0.6667, 0.3333, 0.3334], ["Ga", 0.8333, 0.6667, 0.3334], ["Ga", 0.8333, 0.1667, 0.3334], ["N", 0.1667, 0.6667, 0.3214], ["N", 0.3333, 1.0, 0.3214], ["N", 0.1667, 0.1667, 0.3214], ["N", 0.3333, 0.5, 0.3214], ["N", 0.5, 0.8333, 0.3214], ["N", 0.5, 0.3333, 0.3214], ["N", 0.6667, 0.6667, 0.3214], ["N", 0.8333, 1.0, 0.3214], ["N", 0.6667, 0.1667, 0.3214], ["N", 0.8333, 0.5, 0.3214], ["N", 0.0, 0.8333, 0.3214], ["N", 1.0, 0.3333, 0.3214], ["H", 0.3333, 1.0, 0.3021], ["H", 0.1667, 0.1667, 0.3021], ["H", 0.3333, 0.5, 0.3021], ["H", 0.5, 0.8333, 0.3021], ["H", 0.6667, 0.6667, 0.3021], ["H", 0.6667, 0.1667, 0.3021], ["H", 0.8333, 0.5, 0.3021], ["H", 0.0, 0.8333, 0.3021], ["H", 1.0, 0.3333, 0.3021], ["Ga", 0.0037, 0.4963, 0.9964], ["Ga", 0.1626, 0.8323, 0.9965], ["Ga", 0.9938, 0.005, 0.0007], ["Ga", 0.1728, 0.3339, 0.9997], ["Ga", 0.3368, 0.6723, 0.9997], ["Ga", 0.3281, 0.1654, 0.999], ["Ga", 0.5037, 0.4963, 0.9982], ["Ga", 0.6706, 0.839, 0.0013], ["Ga", 0.4966, 0.997, 0.0021], ["Ga", 0.6627, 0.3324, 0.0009], ["Ga", 0.8339, 0.6669, 0.0059], ["Ga", 0.83, 0.162, 0.9999], ["N", 0.1656, 0.667, 0.0107], ["N", 0.3271, 0.9985, 0.0112], ["N", 0.1648, 0.1655, 0.0126], ["N", 0.3398, 0.505, 0.0107], ["N", 0.502, 0.8332, 0.0133], ["N", 0.4949, 0.3301, 0.0124], ["N", 0.6652, 0.6655, 0.0119], ["N", 0.8312, 0.0017, 0.0146], ["N", 0.6652, 0.1673, 0.0121], ["N", 0.836, 0.4991, 0.0112], ["N", 0.9992, 0.8368, 0.0116], ["N", 0.0015, 0.3305, 0.0109], ["Ga", 0.1662, 0.6668, 0.0478], ["Ga", 0.3316, 0.9999, 0.0483], ["Ga", 0.1668, 0.1669, 0.049], ["Ga", 0.3344, 0.501, 0.0482], ["Ga", 0.5, 0.8329, 0.0495], ["Ga", 0.4985, 0.3326, 0.0489], ["Ga", 0.6646, 0.6663, 0.0494], ["Ga", 0.8334, 0.0007, 0.05], ["Ga", 0.667, 0.1664, 0.049], ["Ga", 0.8346, 0.4983, 0.0491], ["Ga", 0.0024, 0.8359, 0.0491], ["Ga", 0.0004, 0.3328, 0.0481], ["N", 0.0, 0.5, 0.0611], ["N", 0.1667, 0.8333, 0.0611], ["N", 0.0, 0.0, 0.0611], ["N", 0.1667, 0.3333, 0.0611], ["N", 0.3333, 0.6667, 0.0611], ["N", 0.3333, 0.1667, 0.0611], ["N", 0.5, 0.5, 0.0611], ["N", 0.6667, 0.8333, 0.0611], ["N", 0.5, 0.0, 0.0611], ["N", 0.6667, 0.3333, 0.0611], ["N", 0.8333, 0.6667, 0.0611], ["N", 0.8333, 0.1667, 0.0611], ["Ga", 0.0, 0.5, 0.098], ["Ga", 0.1667, 0.8333, 0.098], ["Ga", 0.0, 0.0, 0.098], ["Ga", 0.1667, 0.3333, 0.098], ["Ga", 0.3333, 0.6667, 0.098], ["Ga", 0.3333, 0.1667, 0.098], ["Ga", 0.5, 0.5, 0.098], ["Ga", 0.6667, 0.8333, 0.098], ["Ga", 0.5, 0.0, 0.098], ["Ga", 0.6667, 0.3333, 0.098], ["Ga", 0.8333, 0.6667, 0.098], ["Ga", 0.8333, 0.1667, 0.098], ["N", 0.1667, 0.6667, 0.1101], ["N", 0.3333, 1.0, 0.1101], ["N", 0.1667, 0.1667, 0.1101], ["N", 0.3333, 0.5, 0.1101], ["N", 0.5, 0.8333, 0.1101], ["N", 0.5, 0.3333, 0.1101], ["N", 0.6667, 0.6667, 0.1101], ["N", 0.8333, 1.0, 0.1101], ["N", 0.6667, 0.1667, 0.1101], ["N", 0.8333, 0.5, 0.1101], ["N", 0.0, 0.8333, 0.1101], ["N", 1.0, 0.3333, 0.1101], ["Ga", 0.1667, 0.6667, 0.147], ["Ga", 0.3333, 1.0, 0.147], ["Ga", 0.1667, 0.1667, 0.147], ["Ga", 0.3333, 0.5, 0.147], ["Ga", 0.5, 0.8333, 0.147], ["Ga", 0.5, 0.3333, 0.147], ["Ga", 0.6667, 0.6667, 0.147], ["Ga", 0.8333, 1.0, 0.147], ["Ga", 0.6667, 0.1667, 0.147], ["Ga", 0.8333, 0.5, 0.147], ["Ga", 0.0, 0.8333, 0.147], ["Ga", 1.0, 0.3333, 0.147], ["N", 0.0, 0.5, 0.1591], ["N", 0.1667, 0.8333, 0.1591], ["N", 0.0, 0.0, 0.1591], ["N", 0.1667, 0.3333, 0.1591], ["N", 0.3333, 0.6667, 0.1591], ["N", 0.3333, 0.1667, 0.1591], ["N", 0.5, 0.5, 0.1591], ["N", 0.6667, 0.8333, 0.1591], ["N", 0.5, 0.0, 0.1591], ["N", 0.6667, 0.3333, 0.1591], ["N", 0.8333, 0.6667, 0.1591], ["N", 0.8333, 0.1667, 0.1591], ["Ga", 0.0, 0.5, 0.1961], ["Ga", 0.1667, 0.8333, 0.1961], ["Ga", 0.0, 0.0, 0.1961], ["Ga", 0.1667, 0.3333, 0.1961], ["Ga", 0.3333, 0.6667, 0.1961], ["Ga", 0.3333, 0.1667, 0.1961], ["Ga", 0.5, 0.5, 0.1961], ["Ga", 0.6667, 0.8333, 0.1961], ["Ga", 0.5, 0.0, 0.1961], ["Ga", 0.6667, 0.3333, 0.1961], ["Ga", 0.8333, 0.6667, 0.1961], ["Ga", 0.8333, 0.1667, 0.1961], ["N", 0.1667, 0.6667, 0.2081], ["N", 0.3333, 1.0, 0.2081], ["N", 0.1667, 0.1667, 0.2081], ["N", 0.3333, 0.5, 0.2081], ["N", 0.5, 0.8333, 0.2081], ["N", 0.5, 0.3333, 0.2081], ["N", 0.6667, 0.6667, 0.2081], ["N", 0.8333, 1.0, 0.2081], ["N", 0.6667, 0.1667, 0.2081], ["N", 0.8333, 0.5, 0.2081], ["N", 0.0, 0.8333, 0.2081], ["N", 1.0, 0.3333, 0.2081], ["H", 0.3333, 1.0, 0.2274], ["H", 0.1667, 0.1667, 0.2274], ["H", 0.3333, 0.5, 0.2274], ["H", 0.5, 0.8333, 0.2274], ["H", 0.6667, 0.6667, 0.2274], ["H", 0.6667, 0.1667, 0.2274], ["H", 0.8333, 0.5, 0.2274], ["H", 0.0, 0.8333, 0.2274], ["H", 1.0, 0.3333, 0.2274], ["O", 0.2048, 0.0565, 0.6009], ["O", 0.9806, 0.2017, 0.7374], ["O", 0.8275, 0.3803, 0.7161], ["O", 0.4774, 0.4701, 0.8405], ["O", 0.8365, 0.5551, 0.6443], ["Ba", 0.0337, 0.9314, 0.7999], ["Ba", 0.5931, 0.7731, 0.7797], ["B", 0.4915, 0.4675, 0.8147], ["O", 0.1254, 0.919, 0.6905], ["O", 0.0533, 0.3937, 0.6013], ["O", 0.0998, 0.8478, 0.8459], ["O", 0.7757, 0.805, 0.8151], ["B", 0.2555, 0.7807, 0.7783], ["Ba", 0.1468, 0.6627, 0.9324], ["O", 0.5958, 0.4487, 0.8044], ["O", 0.4361, 0.8549, 0.929], ["O", 0.2319, 0.2424, 0.9269], ["B", 0.3022, 0.3056, 0.6501], ["O", 0.8012, 0.1189, 0.9658], ["O", 0.3595, 0.8932, 0.6006], ["O", 0.7034, 0.316, 0.5618], ["O", 0.4084, 0.4948, 0.7985], ["Ba", 0.036, 0.6224, 0.7217], ["O", 0.1048, 0.3808, 0.8197], ["Ba", 0.0124, 0.123, 0.6087], ["O", 0.4191, 0.3603, 0.6343], ["O", 0.2187, 0.8336, 0.5635], ["O", 0.3055, 0.1755, 0.9641], ["Ba", 0.7483, 0.7535, 0.6468], ["O", 0.564, 0.3638, 0.928], ["B", 0.0282, 0.8422, 0.6732], ["B", 0.1053, 0.8349, 0.8693], ["B", 0.6021, 0.0916, 0.6619], ["O", 0.191, 0.8387, 0.7698], ["B", 0.9776, 0.0966, 0.7528], ["O", 0.6965, 0.3525, 0.874], ["O", 0.0274, 0.88, 0.6487], ["B", 0.9229, 0.6019, 0.665], ["Ba", 0.0736, 0.9658, 0.9321], ["O", 0.5918, 0.2599, 0.7303], ["Ba", 0.0213, 0.7436, 0.6033], ["O", 0.6994, 0.7745, 0.8571], ["B", 0.7517, 0.2405, 0.5753], ["Ba", 0.3753, 0.6952, 0.676], ["B", 0.7927, 0.3688, 0.8888], ["O", 0.8128, 0.8218, 0.5998], ["B", 0.8209, 0.9952, 0.9572], ["O", 0.8297, 0.977, 0.6853], ["O", 0.6642, 0.619, 0.8895], ["Ba", 0.6359, 0.9526, 0.6009], ["B", 0.3271, 0.7796, 0.6188], ["O", 0.3112, 0.2479, 0.6727], ["Ba", 0.3317, 0.4838, 0.6027], ["O", 0.8556, 0.9667, 0.7537], ["B", 0.7155, 0.3838, 0.7261], ["Ba", 0.0959, 0.1323, 0.7006], ["O", 0.9978, 0.5079, 0.7694], ["B", 0.198, 0.0696, 0.5756], ["O", 0.0104, 0.4739, 0.9629], ["O", 0.3655, 0.7128, 0.965], ["O", 0.1064, 0.8154, 0.8928], ["O", 0.4163, 0.7288, 0.6185], ["B", 0.791, 0.036, 0.667], ["Ba", 0.343, 0.6159, 0.8379], ["O", 0.0666, 0.0189, 0.5643], ["O", 0.0116, 0.5597, 0.6723], ["Ba", 0.5849, 0.7134, 0.9303], ["B", 0.0647, 0.4107, 0.5761], ["O", 0.5951, 0.2029, 0.6531], ["B", 0.7792, 0.7809, 0.5755], ["O", 0.3213, 0.1418, 0.5622], ["O", 0.1299, 0.8224, 0.9627], ["O", 0.1023, 0.1277, 0.764], ["O", 0.22, 0.341, 0.9656], ["Ba", 0.7665, 0.5815, 0.8419], ["B", 0.6833, 0.8075, 0.8322], ["O", 0.7264, 0.2246, 0.6004], ["O", 0.6946, 0.8231, 0.5632], ["Ba", 0.4447, 0.3751, 0.8892], ["O", 0.4735, 0.9721, 0.5623], ["B", 0.5826, 0.3952, 0.9528], ["O", 0.732, 0.1204, 0.674], ["O", 0.5005, 0.9569, 0.6599], ["O", 0.7085, 0.8626, 0.9676], ["O", 0.4751, 0.655, 0.8802], ["O", 0.7162, 0.5102, 0.7291], ["Ba", 0.5773, 0.401, 0.6796], ["B", 0.4063, 0.6548, 0.7313], ["Ba", 0.8939, 0.3468, 0.6415], ["O", 0.9639, 0.0283, 0.9673], ["O", 0.0861, 0.148, 0.8285], ["O", 0.5639, 0.6286, 0.6785], ["O", 0.447, 0.5689, 0.7436], ["B", 0.4265, 0.8468, 0.9544], ["O", 0.8114, 0.169, 0.5638], ["B", 0.6074, 0.6824, 0.8758], ["O", 0.509, 0.7917, 0.7261], ["Ba", 0.3053, 0.0213, 0.6485], ["Ba", 0.0058, 0.275, 0.936], ["O", 0.2183, 0.7453, 0.6336], ["Ba", 0.7238, 0.1129, 0.7255], ["Ba", 0.4935, 0.3706, 0.7618], ["O", 0.8328, 0.7046, 0.564], ["O", 0.9135, 0.7063, 0.6807], ["O", 0.025, 0.495, 0.5636], ["B", 0.0938, 0.2636, 0.8248], ["O", 0.5501, 0.4915, 0.964], ["O", 0.1818, 0.3019, 0.6424], ["Ba", 0.6172, 0.1417, 0.934], ["O", 0.5741, 0.8225, 0.825], ["O", 0.8882, 0.3784, 0.9031], ["B", 0.3482, 0.9, 0.5746], ["O", 0.9517, 0.6262, 0.8056], ["Ba", 0.5218, 0.291, 0.5963], ["B", 0.9746, 0.5652, 0.788], ["Ba", 0.1824, 0.4184, 0.7676], ["O", 0.4859, 0.471, 0.5668], ["O", 0.1388, 0.3527, 0.5639], ["O", 0.3196, 0.7194, 0.7861], ["O", 0.2693, 0.6008, 0.7234], ["O", 0.8259, 0.9928, 0.9304], ["O", 0.6428, 0.3309, 0.9666], ["B", 0.259, 0.2569, 0.9524], ["O", 0.473, 0.9685, 0.9679], ["Ba", 0.7134, 0.7403, 0.7176], ["O", 0.8095, 0.0284, 0.6416]]}, "structure_after_r2scan": {"lattice_angstrom": [[9.567, 5.524, 0.0], [-9.567, 5.524, 0.0], [0.0, 0.0, 52.99]], "sites_fractional": [["Ga", 0.0002, 0.4975, 0.5297], ["Ga", 0.1726, 0.8355, 0.5295], ["Ga", 0.0107, 0.0042, 0.5306], ["Ga", 0.1614, 0.3353, 0.5301], ["Ga", 0.335, 0.6657, 0.5228], ["Ga", 0.3338, 0.1683, 0.5286], ["Ga", 0.5005, 0.4962, 0.5341], ["Ga", 0.6711, 0.8294, 0.5286], ["Ga", 0.4967, 0.0002, 0.5277], ["Ga", 0.6706, 0.3319, 0.5286], ["Ga", 0.8313, 0.6696, 0.5299], ["Ga", 0.8303, 0.1656, 0.5293], ["N", 0.1672, 0.6664, 0.5171], ["N", 0.3321, 0.0009, 0.5161], ["N", 0.1691, 0.1737, 0.5173], ["N", 0.3339, 0.4977, 0.5181], ["N", 0.504, 0.8339, 0.5173], ["N", 0.5032, 0.3335, 0.5182], ["N", 0.6622, 0.6599, 0.5171], ["N", 0.8396, 0.001, 0.5185], ["N", 0.6642, 0.1622, 0.5162], ["N", 0.8368, 0.5046, 0.5181], ["N", 0.0043, 0.834, 0.5182], ["N", 0.9955, 0.3312, 0.5166], ["Ga", 0.1647, 0.6666, 0.4798], ["Ga", 0.3328, 0.0004, 0.4799], ["Ga", 0.1667, 0.1676, 0.4807], ["Ga", 0.334, 0.4971, 0.4805], ["Ga", 0.5024, 0.8351, 0.4797], ["Ga", 0.5006, 0.3339, 0.4812], ["Ga", 0.6654, 0.6643, 0.4808], ["Ga", 0.8353, 0.001, 0.4811], ["Ga", 0.6668, 0.1666, 0.48], ["Ga", 0.8338, 0.5012, 0.481], ["Ga", 0.0003, 0.8335, 0.481], ["Ga", 0.9994, 0.3329, 0.4804], ["N", 0.0, 0.5, 0.4684], ["N", 0.1667, 0.8333, 0.4684], ["N", 0.0, 0.0, 0.4684], ["N", 0.1667, 0.3333, 0.4684], ["N", 0.3333, 0.6667, 0.4684], ["N", 0.3333, 0.1667, 0.4684], ["N", 0.5, 0.5, 0.4684], ["N", 0.6667, 0.8333, 0.4684], ["N", 0.5, 0.0, 0.4684], ["N", 0.6667, 0.3333, 0.4684], ["N", 0.8333, 0.6667, 0.4684], ["N", 0.8333, 0.1667, 0.4684], ["Ga", 0.0, 0.5, 0.4315], ["Ga", 0.1667, 0.8333, 0.4315], ["Ga", 0.0, 0.0, 0.4315], ["Ga", 0.1667, 0.3333, 0.4315], ["Ga", 0.3333, 0.6667, 0.4315], ["Ga", 0.3333, 0.1667, 0.4315], ["Ga", 0.5, 0.5, 0.4315], ["Ga", 0.6667, 0.8333, 0.4315], ["Ga", 0.5, 0.0, 0.4315], ["Ga", 0.6667, 0.3333, 0.4315], ["Ga", 0.8333, 0.6667, 0.4315], ["Ga", 0.8333, 0.1667, 0.4315], ["N", 0.1667, 0.6667, 0.4194], ["N", 0.3333, 1.0, 0.4194], ["N", 0.1667, 0.1667, 0.4194], ["N", 0.3333, 0.5, 0.4194], ["N", 0.5, 0.8333, 0.4194], ["N", 0.5, 0.3333, 0.4194], ["N", 0.6667, 0.6667, 0.4194], ["N", 0.8333, 1.0, 0.4194], ["N", 0.6667, 0.1667, 0.4194], ["N", 0.8333, 0.5, 0.4194], ["N", 0.0, 0.8333, 0.4194], ["N", 1.0, 0.3333, 0.4194], ["Ga", 0.1667, 0.6667, 0.3825], ["Ga", 0.3333, 1.0, 0.3825], ["Ga", 0.1667, 0.1667, 0.3825], ["Ga", 0.3333, 0.5, 0.3825], ["Ga", 0.5, 0.8333, 0.3825], ["Ga", 0.5, 0.3333, 0.3825], ["Ga", 0.6667, 0.6667, 0.3825], ["Ga", 0.8333, 1.0, 0.3825], ["Ga", 0.6667, 0.1667, 0.3825], ["Ga", 0.8333, 0.5, 0.3825], ["Ga", 0.0, 0.8333, 0.3825], ["Ga", 1.0, 0.3333, 0.3825], ["N", 0.0, 0.5, 0.3704], ["N", 0.1667, 0.8333, 0.3704], ["N", 0.0, 0.0, 0.3704], ["N", 0.1667, 0.3333, 0.3704], ["N", 0.3333, 0.6667, 0.3704], ["N", 0.3333, 0.1667, 0.3704], ["N", 0.5, 0.5, 0.3704], ["N", 0.6667, 0.8333, 0.3704], ["N", 0.5, 0.0, 0.3704], ["N", 0.6667, 0.3333, 0.3704], ["N", 0.8333, 0.6667, 0.3704], ["N", 0.8333, 0.1667, 0.3704], ["Ga", 0.0, 0.5, 0.3334], ["Ga", 0.1667, 0.8333, 0.3334], ["Ga", 0.0, 0.0, 0.3334], ["Ga", 0.1667, 0.3333, 0.3334], ["Ga", 0.3333, 0.6667, 0.3334], ["Ga", 0.3333, 0.1667, 0.3334], ["Ga", 0.5, 0.5, 0.3334], ["Ga", 0.6667, 0.8333, 0.3334], ["Ga", 0.5, 0.0, 0.3334], ["Ga", 0.6667, 0.3333, 0.3334], ["Ga", 0.8333, 0.6667, 0.3334], ["Ga", 0.8333, 0.1667, 0.3334], ["N", 0.1667, 0.6667, 0.3214], ["N", 0.3333, 1.0, 0.3214], ["N", 0.1667, 0.1667, 0.3214], ["N", 0.3333, 0.5, 0.3214], ["N", 0.5, 0.8333, 0.3214], ["N", 0.5, 0.3333, 0.3214], ["N", 0.6667, 0.6667, 0.3214], ["N", 0.8333, 1.0, 0.3214], ["N", 0.6667, 0.1667, 0.3214], ["N", 0.8333, 0.5, 0.3214], ["N", 0.0, 0.8333, 0.3214], ["N", 1.0, 0.3333, 0.3214], ["H", 0.3333, 1.0, 0.3021], ["H", 0.1667, 0.1667, 0.3021], ["H", 0.3333, 0.5, 0.3021], ["H", 0.5, 0.8333, 0.3021], ["H", 0.6667, 0.6667, 0.3021], ["H", 0.6667, 0.1667, 0.3021], ["H", 0.8333, 0.5, 0.3021], ["H", 0.0, 0.8333, 0.3021], ["H", 1.0, 0.3333, 0.3021], ["Ga", 0.0041, 0.4966, 0.9967], ["Ga", 0.1625, 0.8325, 0.9968], ["Ga", 0.9941, 0.0054, 0.0008], ["Ga", 0.1721, 0.3341, 0.9998], ["Ga", 0.3374, 0.6737, 0.9997], ["Ga", 0.3277, 0.1658, 0.9992], ["Ga", 0.504, 0.4973, 0.9982], ["Ga", 0.671, 0.8394, 0.0013], ["Ga", 0.4972, 0.9986, 0.0022], ["Ga", 0.6625, 0.3335, 0.0007], ["Ga", 0.8343, 0.6679, 0.0056], ["Ga", 0.8304, 0.1626, 0.9998], ["N", 0.1661, 0.6675, 0.0109], ["N", 0.3277, 0.9993, 0.0114], ["N", 0.1649, 0.1663, 0.0128], ["N", 0.3397, 0.5056, 0.0106], ["N", 0.5028, 0.8347, 0.0133], ["N", 0.495, 0.3309, 0.0125], ["N", 0.6655, 0.6661, 0.012], ["N", 0.8314, 0.0024, 0.0146], ["N", 0.6659, 0.1687, 0.0121], ["N", 0.836, 0.4999, 0.0112], ["N", 0.9994, 0.8376, 0.0118], ["N", 0.0015, 0.3305, 0.0112], ["Ga", 0.1663, 0.6669, 0.0478], ["Ga", 0.3315, 0.9999, 0.0483], ["Ga", 0.1667, 0.167, 0.049], ["Ga", 0.3344, 0.5011, 0.0481], ["Ga", 0.5001, 0.8331, 0.0494], ["Ga", 0.4984, 0.3327, 0.0488], ["Ga", 0.6647, 0.6663, 0.0493], ["Ga", 0.8334, 0.0008, 0.0499], ["Ga", 0.6671, 0.1667, 0.0489], ["Ga", 0.8346, 0.4984, 0.0489], ["Ga", 0.0022, 0.8359, 0.0491], ["Ga", 0.0004, 0.3327, 0.0481], ["N", 0.0, 0.5, 0.0611], ["N", 0.1667, 0.8333, 0.0611], ["N", 0.0, 0.0, 0.0611], ["N", 0.1667, 0.3333, 0.0611], ["N", 0.3333, 0.6667, 0.0611], ["N", 0.3333, 0.1667, 0.0611], ["N", 0.5, 0.5, 0.0611], ["N", 0.6667, 0.8333, 0.0611], ["N", 0.5, 0.0, 0.0611], ["N", 0.6667, 0.3333, 0.0611], ["N", 0.8333, 0.6667, 0.0611], ["N", 0.8333, 0.1667, 0.0611], ["Ga", 0.0, 0.5, 0.098], ["Ga", 0.1667, 0.8333, 0.098], ["Ga", 0.0, 0.0, 0.098], ["Ga", 0.1667, 0.3333, 0.098], ["Ga", 0.3333, 0.6667, 0.098], ["Ga", 0.3333, 0.1667, 0.098], ["Ga", 0.5, 0.5, 0.098], ["Ga", 0.6667, 0.8333, 0.098], ["Ga", 0.5, 0.0, 0.098], ["Ga", 0.6667, 0.3333, 0.098], ["Ga", 0.8333, 0.6667, 0.098], ["Ga", 0.8333, 0.1667, 0.098], ["N", 0.1667, 0.6667, 0.1101], ["N", 0.3333, 1.0, 0.1101], ["N", 0.1667, 0.1667, 0.1101], ["N", 0.3333, 0.5, 0.1101], ["N", 0.5, 0.8333, 0.1101], ["N", 0.5, 0.3333, 0.1101], ["N", 0.6667, 0.6667, 0.1101], ["N", 0.8333, 1.0, 0.1101], ["N", 0.6667, 0.1667, 0.1101], ["N", 0.8333, 0.5, 0.1101], ["N", 0.0, 0.8333, 0.1101], ["N", 1.0, 0.3333, 0.1101], ["Ga", 0.1667, 0.6667, 0.147], ["Ga", 0.3333, 1.0, 0.147], ["Ga", 0.1667, 0.1667, 0.147], ["Ga", 0.3333, 0.5, 0.147], ["Ga", 0.5, 0.8333, 0.147], ["Ga", 0.5, 0.3333, 0.147], ["Ga", 0.6667, 0.6667, 0.147], ["Ga", 0.8333, 1.0, 0.147], ["Ga", 0.6667, 0.1667, 0.147], ["Ga", 0.8333, 0.5, 0.147], ["Ga", 0.0, 0.8333, 0.147], ["Ga", 1.0, 0.3333, 0.147], ["N", 0.0, 0.5, 0.1591], ["N", 0.1667, 0.8333, 0.1591], ["N", 0.0, 0.0, 0.1591], ["N", 0.1667, 0.3333, 0.1591], ["N", 0.3333, 0.6667, 0.1591], ["N", 0.3333, 0.1667, 0.1591], ["N", 0.5, 0.5, 0.1591], ["N", 0.6667, 0.8333, 0.1591], ["N", 0.5, 0.0, 0.1591], ["N", 0.6667, 0.3333, 0.1591], ["N", 0.8333, 0.6667, 0.1591], ["N", 0.8333, 0.1667, 0.1591], ["Ga", 0.0, 0.5, 0.1961], ["Ga", 0.1667, 0.8333, 0.1961], ["Ga", 0.0, 0.0, 0.1961], ["Ga", 0.1667, 0.3333, 0.1961], ["Ga", 0.3333, 0.6667, 0.1961], ["Ga", 0.3333, 0.1667, 0.1961], ["Ga", 0.5, 0.5, 0.1961], ["Ga", 0.6667, 0.8333, 0.1961], ["Ga", 0.5, 0.0, 0.1961], ["Ga", 0.6667, 0.3333, 0.1961], ["Ga", 0.8333, 0.6667, 0.1961], ["Ga", 0.8333, 0.1667, 0.1961], ["N", 0.1667, 0.6667, 0.2081], ["N", 0.3333, 1.0, 0.2081], ["N", 0.1667, 0.1667, 0.2081], ["N", 0.3333, 0.5, 0.2081], ["N", 0.5, 0.8333, 0.2081], ["N", 0.5, 0.3333, 0.2081], ["N", 0.6667, 0.6667, 0.2081], ["N", 0.8333, 1.0, 0.2081], ["N", 0.6667, 0.1667, 0.2081], ["N", 0.8333, 0.5, 0.2081], ["N", 0.0, 0.8333, 0.2081], ["N", 1.0, 0.3333, 0.2081], ["H", 0.3333, 1.0, 0.2274], ["H", 0.1667, 0.1667, 0.2274], ["H", 0.3333, 0.5, 0.2274], ["H", 0.5, 0.8333, 0.2274], ["H", 0.6667, 0.6667, 0.2274], ["H", 0.6667, 0.1667, 0.2274], ["H", 0.8333, 0.5, 0.2274], ["H", 0.0, 0.8333, 0.2274], ["H", 1.0, 0.3333, 0.2274], ["O", 0.1963, 0.0558, 0.6014], ["O", 0.9329, 0.1897, 0.7329], ["O", 0.7649, 0.3766, 0.709], ["O", 0.4151, 0.4495, 0.8417], ["O", 0.8066, 0.5533, 0.6412], ["Ba", 0.9579, 0.9142, 0.7942], ["Ba", 0.5258, 0.776, 0.7785], ["B", 0.4335, 0.45, 0.8159], ["O", 0.0787, 0.9128, 0.6909], ["O", 0.0439, 0.3883, 0.6014], ["O", 0.0118, 0.7479, 0.849], ["O", 0.7084, 0.8029, 0.8131], ["B", 0.1832, 0.7615, 0.7744], ["Ba", 0.1464, 0.6606, 0.9327], ["O", 0.5337, 0.4228, 0.8066], ["O", 0.4358, 0.8604, 0.9291], ["O", 0.2259, 0.2372, 0.9272], ["B", 0.2798, 0.2988, 0.6513], ["O", 0.8026, 0.1195, 0.9658], ["O", 0.3562, 0.8983, 0.6006], ["O", 0.6938, 0.3161, 0.5623], ["O", 0.3606, 0.4895, 0.7993], ["Ba", 0.99, 0.6157, 0.7189], ["O", 0.0559, 0.3435, 0.8192], ["Ba", 0.9994, 0.1171, 0.6093], ["O", 0.3916, 0.3517, 0.6343], ["O", 0.211, 0.8341, 0.564], ["O", 0.3025, 0.1741, 0.9645], ["Ba", 0.7113, 0.7504, 0.6455], ["O", 0.5589, 0.364, 0.928], ["B", 0.9899, 0.8391, 0.6724], ["B", 0.0462, 0.7713, 0.8717], ["B", 0.5786, 0.0943, 0.6614], ["O", 0.1173, 0.8145, 0.7644], ["B", 0.9214, 0.0913, 0.751], ["O", 0.7013, 0.384, 0.8744], ["O", 0.9981, 0.8813, 0.6478], ["B", 0.8926, 0.6031, 0.6618], ["Ba", 0.0689, 0.9615, 0.9321], ["O", 0.5655, 0.2575, 0.7359], ["Ba", 0.007, 0.7454, 0.6037], ["O", 0.6328, 0.7582, 0.8551], ["B", 0.7437, 0.241, 0.5752], ["Ba", 0.3405, 0.6909, 0.6757], ["B", 0.7946, 0.3935, 0.8892], ["O", 0.8039, 0.8227, 0.5994], ["B", 0.8213, 0.995, 0.9573], ["O", 0.7858, 0.9631, 0.6834], ["O", 0.6252, 0.6158, 0.8877], ["Ba", 0.6267, 0.9518, 0.5988], ["B", 0.3199, 0.7847, 0.6188], ["O", 0.2959, 0.244, 0.6738], ["Ba", 0.3197, 0.4829, 0.6034], ["O", 0.7962, 0.964, 0.7531], ["B", 0.6727, 0.3807, 0.7261], ["Ba", 0.0577, 0.1368, 0.6962], ["O", 0.9294, 0.4838, 0.766], ["B", 0.191, 0.0692, 0.5761], ["O", 0.0127, 0.4721, 0.9634], ["O", 0.3666, 0.7177, 0.9652], ["O", 0.0811, 0.7916, 0.8948], ["O", 0.409, 0.7332, 0.6195], ["B", 0.7611, 0.0327, 0.6651], ["Ba", 0.2817, 0.5898, 0.8389], ["O", 0.0597, 0.0179, 0.5646], ["O", 0.9884, 0.5701, 0.6689], ["Ba", 0.5807, 0.7177, 0.9295], ["B", 0.0572, 0.4073, 0.5762], ["O", 0.569, 0.1987, 0.65], ["B", 0.7709, 0.7803, 0.5752], ["O", 0.3152, 0.1414, 0.5629], ["O", 0.1269, 0.82, 0.9632], ["O", 0.0382, 0.1265, 0.7654], ["O", 0.2142, 0.3375, 0.9657], ["Ba", 0.721, 0.5812, 0.8394], ["B", 0.6139, 0.7961, 0.8308], ["O", 0.718, 0.2229, 0.6002], ["O", 0.6849, 0.8203, 0.5628], ["Ba", 0.4268, 0.3651, 0.889], ["O", 0.4663, 0.9724, 0.562], ["B", 0.5801, 0.3964, 0.9526], ["O", 0.714, 0.1276, 0.6717], ["O", 0.4742, 0.9621, 0.665], ["O", 0.7087, 0.8621, 0.9677], ["O", 0.4215, 0.6333, 0.882], ["O", 0.6774, 0.5083, 0.7301], ["Ba", 0.5637, 0.4055, 0.6779], ["B", 0.3547, 0.6452, 0.7303], ["Ba", 0.8751, 0.3471, 0.6406], ["O", 0.9642, 0.0273, 0.9676], ["O", 0.0423, 0.1134, 0.8286], ["O", 0.5297, 0.6224, 0.6776], ["O", 0.3953, 0.564, 0.7441], ["B", 0.427, 0.8518, 0.9545], ["O", 0.8051, 0.1706, 0.5638], ["B", 0.553, 0.6677, 0.8749], ["O", 0.4578, 0.7817, 0.7245], ["Ba", 0.2786, 0.017, 0.6505], ["Ba", 0.0029, 0.2744, 0.9351], ["O", 0.2093, 0.7506, 0.6332], ["Ba", 0.674, 0.1034, 0.7228], ["Ba", 0.4599, 0.3767, 0.7625], ["O", 0.8263, 0.7046, 0.5639], ["O", 0.8738, 0.7002, 0.6781], ["O", 0.019, 0.4932, 0.5639], ["B", 0.0484, 0.2277, 0.824], ["O", 0.5506, 0.4942, 0.9642], ["O", 0.1547, 0.2908, 0.6452], ["Ba", 0.6173, 0.1454, 0.9336], ["O", 0.5013, 0.8082, 0.8248], ["O", 0.8849, 0.3941, 0.904], ["B", 0.3413, 0.9021, 0.5746], ["O", 0.8637, 0.6208, 0.7954], ["Ba", 0.511, 0.284, 0.5984], ["B", 0.8946, 0.5504, 0.7809], ["Ba", 0.1293, 0.4076, 0.7675], ["O", 0.479, 0.4735, 0.5675], ["O", 0.1332, 0.3508, 0.5641], ["O", 0.2474, 0.7054, 0.7843], ["O", 0.2187, 0.5906, 0.722], ["O", 0.8266, 0.9928, 0.9305], ["O", 0.6406, 0.3317, 0.9665], ["B", 0.254, 0.2533, 0.9527], ["O", 0.4758, 0.9737, 0.9681], ["Ba", 0.6684, 0.737, 0.7172], ["O", 0.786, 0.0276, 0.6401]]}, "definitions": "The barrier for holes is the channel's valence edge less the insulator's, and that for electrons is the insulator's conduction edge less the channel's. By our own rule, the glass's valence edge passes over one filled level for every 20 anions, which in oxides usually puts it 0.2 to 0.7 eV under the highest, and with nitrogen can put it further. Its conduction edge passes over up to as many empty levels that are spread over fewer than ten atoms.", "run_times": ["r²SCAN and HSE06 on the channel's crystal (4 atoms): 11 s on 16 vCPUs (Intel Xeon).", "melt, quench and vibrations of the glass with PET-MAD, 6 runs (108 atoms): 2,261 to 2,433 s each on 4 vCPUs (AMD EPYC).", "r²SCAN relaxation of the glass in the DFT code, 6 runs (108 atoms): 517 to 604 s each on 16 vCPUs (AMD EPYC).", "levels of the glass in the DFT code, once with HSE06 and twice with dielectric-dependent PBE0, 6 runs (108 atoms): 249 to 600 s each on 16 vCPUs (AMD EPYC, Intel Xeon).", "melt and quench of the insulator on the channel with PET-MAD, 10 runs (294 atoms): 1,033 to 1,606 s each on 16 vCPUs (AMD EPYC).", "r²SCAN relaxation of the stack in the DFT code, 10 runs (384 atoms): 572 to 1,933 s each on 16 vCPUs (AMD EPYC, Intel Xeon)."]}